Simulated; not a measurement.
{"formula": "Tl2ThSe3", "space_group": "C2/m", "property": "effective masses", "method": {"name": "r²SCAN+rVV10 without spin–orbit coupling or phonons, as the bare bands' conductivity masses, averaged over each edge's carriers at 300 K", "program": "The DFT code and BoltzTraP2 26.3.1", "known_error": "We have no test on the bands of thorium, whose masses depend strongly on the functional."}, "notes": ["A carrier's mass is the harmonic mean over directions.", "The distance to the next band is the least at one k-point, among the states within 0.1 eV of the edge.", "In reality an actinide's 5f bands are much changed by spin–orbit coupling and by correlation, which are left out, so the figures for any edge that is made of them are only a rough guide.", "Coordinates of k are in the reciprocal axes of the conventional cell.", "The remaining notes are on the crystal's structure and ground state.", "The gap in r²SCAN+rVV10 is typically 20 to 30% too narrow, by our tests.", "With spin–orbit coupling a gap in r²SCAN+rVV10 is usually too narrow, so it needn't be nearer the real one than the gap without."], "values": {"electron_mass_mₑ": 0.76, "electron_masses_by_direction_mₑ": {"along b": 0.54, "at 6° from [101]": 0.62, "at 8° from [10−1]": 2.1}, "electron_density_of_states_mass_mₑ": 1.3, "effective_density_of_conduction_states_at_300_K_per_cm3": 3.6e+19, "conduction_bottom_at": "zone-boundary point k = (0.5, 0.5, −0.5)", "distance_to_the_next_conduction_band_eV": 0.18, "hole_mass_mₑ": 0.65, "hole_masses_by_direction_mₑ": {"at 9° from c": 0.61, "at 9° from the normal to the bc plane": 0.64, "along b": 0.69}, "hole_density_of_states_mass_mₑ": 0.67, "effective_density_of_valence_states_at_300_K_per_cm3": 1.4e+19, "valence_top_at": "zone-boundary point k = (0, 0, 0.5)", "distance_to_the_next_valence_band_eV": 0.26}, "structure": {"cell": {"a": 7.654, "b": 13.019, "c": 7.952, "beta": 107.73}, "sites": [["Tl", "2a", 0, 0, 0], ["Tl", "2d", 0, 0.5, 0.5], ["Tl", "4g", 0, 0.3472, 0], ["Th", "4h", 0, 0.1687, 0.5], ["Se", "4i", 0.2025, 0, 0.7075], ["Se", "8j", 0.2397, 0.185, 0.2758]], "relaxed_in": "r²SCAN+rVV10", "starting_structure": "a calculated one from the Alexandria database"}, "ground_state": {"method": "r²SCAN+rVV10", "program": "dft", "energy_above_hull_meV_per_atom": 0, "magnetic_order": "none"}, "run_times": {"this_property": ["r²SCAN+rVV10 single point with band energies, 6 runs (12 atoms, 3×3×3 k-mesh): from 10 s (bands at 90 k-points) to 49 s (bands at 320 k-points) on 16 vCPUs, summing to 2.8 min.", "BoltzTraP2, band interpolation and Boltzmann transport (12 atoms, 6 bands, 643 irreducible k-points): 31 s on 4 vCPUs (AMD EPYC).", "Together these used 47 vCPU-minutes."]}}